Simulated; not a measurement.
{"formula": "Co2SiO4", "space_group": "Pnma", "property": "sound speeds, the Debye temperature, and rough estimates of the thermal conductivity", "method": {"name": "Christoffel's equation for sound, starting from the crystal as relaxed in PBE+U (U = 3.32 eV on Co)", "program": "dft", "run_in": "PBE+U", "by_quantity": ["Debye temperature, longitudinal speed of sound, transverse speed of sound: PBE+U, from the elastic constants"], "in_general": "The elastic constants, from strained cells in the ground state's own method, give the speeds and the Debye temperature. Cahill's model gives the conductivity of a glass, and Slack's formula a rough one for the crystal, with no scattering calculated and the anharmonicity guessed from Poisson's ratio. In our test on 51 measured crystals, with r²SCAN's elastic constants, Slack's was typically off by a factor of 2.6, either way. The ground state's own program gives the stresses. Our own scripts fit the elastic constants to them, and apply the published formulas."}, "structure": {"cell": {"a": 10.436, "b": 6.087, "c": 4.843}, "sites": [["Co", "4a", 0, 0, 0], ["Co", "4c", 0.2202, 0.25, 0.491], ["Si", "4c", 0.4043, 0.25, 0.9271], ["O", "4c", 0.0503, 0.25, 0.7161], ["O", "4c", 0.4076, 0.25, 0.2653], ["O", "8d", 0.1644, 0.5342, 0.2807]], "relaxed_in": "PBE+U (U = 3.32 eV on Co)", "starting_structure": "a measured one from the Crystallography Open Database"}, "values": {"longitudinal_sound_speed_of_a_polycrystal_in_km/s": 6.59, "shear_sound_speed_of_a_polycrystal_in_km/s": 3.36, "Debye_mean_of_the_sound_speeds_in_km/s": 3.73, "highest_sound_speed_in_any_direction_in_km/s": 7.66, "lowest_sound_speed_in_any_direction_in_km/s": 2.7, "acoustic_impedance_of_a_polycrystal_in_MRayl": 29.9, "Debye_temperature_from_the_elastic_constants_in_K": 500, "least_lattice_thermal_conductivity_at_300_K_by_Cahill's_model_in_W/(m_K)": 1.23, "lattice_thermal_conductivity_at_300_K_by_Slack's_formula_in_W/(m_K)": 2.5}, "notes_on_the_results": {"notes": ["Sound, from the elastic constants by the DFT code's PBE+U: in a polycrystal 6.59 km/s lengthwise and 3.36 in shear, from a bulk modulus of 129 GPa, a shear modulus of 51.2 GPa and a density of 4.53 g/cm³. Its acoustic impedance is 29.9 MRayl.", "The three waves' speeds in km/s are 6.17, 3.47 and 2.70 along a; 6.82, 3.31 and 2.70 along b; 7.66, 3.47 and 3.31 along c. Over all directions they range from 2.70 to 7.66.", "Debye temperature: 500 K, from a mean speed of 3.73 km/s, which is over the single crystal's directions and weights the slowest waves most.", "Cahill's model gives 1.23 W/(m K) at 300 K for the conductivity that its lattice would have as a glass, which is roughly the least that it could have.", "Slack's formula gives 2.5 W/(m K) at 300 K, for 28 atoms in the primitive cell and a Grüneisen parameter of 1.93, which is only guessed from Poisson's ratio, 0.32. No scattering of phonons was calculated."]}, "run_times": {"this_calculation": ["PBE+U relaxation in a fixed cell for the elastic constants, 7 runs (28 atoms, 72 k-points, spin-polarised): from 65 s (5 steps) to 5.6 min (6 steps) on 16 vCPUs, summing to 25 min."]}}